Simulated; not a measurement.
{"molecule": "Ta(NtBu)Br2", "what": "How dibromo(tert-butylimido)tantalum ionises, takes up an electron and breaks into ions, in the gas", "formula": "C4H9Br2NTa", "ligands": {"NtBu": "tert-butylimido"}, "about": "Each species is calculated as one molecule in vacuum, in its lowest form found. Molecules are chosen to fill series, and some have never been made.", "series": ["The ions of M(NtBu)Br2, in the gas", "The ions of Ta(NtBu)X2, in the gas", "The ions of Ta(NtBu)Brₙ, in the gas", "Ions by the loss of NtBu from M(NtBu)Br2, in the gas", "Ions by the loss of NtBu from Ta(NtBu)X2, in the gas", "Ions by the loss of NtBu from Ta(NtBu)Brₙ, in the gas", "Ions by the loss of Br from M(NtBu)Br2, in the gas", "Ions by the loss of X from Ta(NtBu)X2, in the gas", "Ions by the loss of Br from Ta(NtBu)Brₙ, in the gas"], "method": {"program": "PySCF 2.15.1, with density fitting. Our own code converges most of its orbitals, by direct minimisation, moves the atoms, and does some of its sums in a faster order.", "structures": "Relaxed in ωB97X-D3(BJ) and def2-TZVP (def2-SVP on C and H past 12 atoms), with core potentials beyond Kr, and with diffuse s and p functions for an anion. Differences of its forces gave the harmonic vibrations. Hirshfeld's charges and spins rest on spherical, spin-restricted Hartree–Fock atoms in their ground configurations, with fractional fillings.", "search": "A neutral's shapes, conformers and spins were searched with the learned potential OrbMol-v2, and then with DFT. Each ion was relaxed in its likely spins, first in def2-SVP, from the neutral's structure, from forms that the potential proposed and, with up to 8 atoms, from stretched and bent ones. It's the lowest form that any start reached, even if its bonds changed. Other isomers weren't searched for, and may lie lower.", "energies": "Differences of single points on those structures, with all electrons and scalar relativity (X2C), in x2c-TZVPPall with diffuse s, p and d functions (on H, x2c-TZVPall with a diffuse s). Each electronic state is the lowest found in ωB97X-D3(BJ), and the other methods start from it. Open shells are unrestricted, and so is a singlet where that was found to lower it. The main method is ωB97M-V, whose VV10 term is added after convergence, and B2GP-PLYP is a double hybrid. Each species has the spin that is lowest in ωB97M-V, unless all three other functionals put another lower. PBE0, and r²SCAN more so, tend to spread a hole or an extra electron too widely, which makes such ions too stable. An anion counts only if it holds its electron, in ωB97M-V and at its own structure, since the energy of one that doesn't depends on the basis.", "shared_terms": "Every method's value includes the same spin–orbit shift, from two-component X2C with Boettger's screening, in a split-valence basis, with 30% exact and 70% non-collinear Slater exchange, whose spin part is scaled where a transition metal's spin would otherwise change. In tests that scaling itself lowered a state by up to 0.14 eV (2% of an ionisation energy), and which states had it isn't recorded. The shift can also miss much of a degenerate level's lowering, which matters most in small radicals of heavy metals. Adiabatic values and thresholds are for 0 K, with the same unscaled zero-point energies. Vertical ones have none. An affinity is positive where the anion lies below the neutral.", "neutrals_whose_search_was_refined_in_PBE0-D3(BJ)_in_dft": ["Ta(NtBu)Br2", "TaBr2"]}, "checks_against_measurements": ["On 24 measured vertical ionisation energies of transition metals' compounds (d⁰ and d¹⁰ halides and oxides, metallocenes and two carbonyls), ωB97M-V is off by a mean of 0.22 eV (2.3%), which passes the limit of 5% that was set beforehand, as do its trends. It had no case like this one, so this counts as unchecked.", "On 23 measured adiabatic ionisation energies of transition metals' compounds (small oxides, carbonyls, Cp compounds and three monofluorides), ωB97M-V is off by a mean of 0.22 eV (2.9%), which passes the limit of 5% that was set beforehand, as do its trends. It had no case like this one, so this counts as unchecked.", "On 36 measured adiabatic electron affinities of transition metals' compounds (mostly oxides and carbonyls, with only two halides), ωB97M-V is off by a mean of 0.20 eV (9.8%), which passes the limit of 12% that was set beforehand, as do its trends. It had no case like this one, so this counts as unchecked.", "On 14 measured vertical detachment energies (two thirds of them of metal halides' closed-shell anions), ωB97M-V is off by a mean of 0.13 eV (2.7%), but that is too few to judge. It gave no value for 1 more. Its mean signed error is -2.0%, and its largest is 0.22 eV. Its differences between related molecules are 17% off, and 5 of the 5 that are clearly not zero have the right sign. The other methods' mean errors are PBE0-D3(BJ) 11.1% on 14, r²SCAN-D4 15.0% on 14, B2GP-PLYP-D3(BJ) 5.4% on 14, CCSD(T) 1.2% on 14.", "On 16 measured thresholds of dissociative ionisation (of halomethanes, three hydrides and three carbonyls), ωB97M-V is off by a mean of 0.25 eV (2.1%), which passes the limit of 3% that was set beforehand, as do its trends. It had no case like this one, so this counts as unchecked.", "Vertical affinities and the other thresholds have no check of their own."], "check_of_the_search": "120 of these molecules, of up to 25 atoms, were drawn at random and calculated again from other starts, with twice the search. Of 63 main-group ones, 59 kept their ionisation energies and adiabatic affinity within 0.05 eV (about 0.5% of an ionisation energy), and in 1 a value changed by over 0.2 eV or only one search found the ion. Of 57 with a transition metal, 54 kept their ionisation energies and adiabatic affinity within 0.05 eV (about 0.5% of an ionisation energy), and in none a value changed by over 0.2 eV or only one search found the ion.", "check_in_a_second_code": "Psi4 1.11 repeated ωB97M-V's single points for 56 small molecules drawn at random, from its own first guess and with no search for the electronic state. Of 99 adiabatic ionisation energies and affinities, 88 agree within 0.02 eV (about 0.2% of an ionisation energy, or 1% of an affinity), and 9 differ by over 0.1 eV. In 8 of those Psi4's total energies are the higher, as they would be if it stopped in a higher state. The median difference is 0.3 meV. ", "doubts": ["Some of these results are doubtful; see the notes after them."], "ionisation": {"vertical_ionisation_energy": {"eV": {"ωB97M-V": 8.01, "PBE0-D3(BJ)": 7.95, "r²SCAN-D4": 7.98, "B2GP-PLYP-D3(BJ)": 7.84}, "agreement": "They agree on its sign, and span 0.17 eV (2% of ωB97M-V's).", "of_which_eV": {"spin–orbit": 0.0}}, "adiabatic_ionisation_energy": {"eV": {"ωB97M-V": 7.63, "PBE0-D3(BJ)": 7.49, "r²SCAN-D4": 7.5, "B2GP-PLYP-D3(BJ)": 7.38}, "agreement": "They agree on its sign, and span 0.25 eV (3% of ωB97M-V's).", "of_which_eV": {"zero-point": 0.02, "spin–orbit": -0.01}}, "the_ion's_relaxation_from_the_neutral's_structure_in_ωB97M-V_eV": -0.39, "the_orbital_that_is_emptied_in_ωB97M-V": {"percent_on": {"Ta 5d": 71, "Ta 6s": 26}, "rms_radius_Å": 1.5, "without_that_electron_it_is_a": "singlet"}}, "attachment": {"vertical_electron_affinity": {"eV": {"ωB97M-V": 1.48, "PBE0-D3(BJ)": 1.31, "r²SCAN-D4": 1.26, "B2GP-PLYP-D3(BJ)": 1.41}, "agreement": "They agree on its sign, and span 0.22 eV (15% of ωB97M-V's).", "of_which_eV": {"spin–orbit": 0.04}}, "adiabatic_electron_affinity": {"eV": {"ωB97M-V": 1.56, "PBE0-D3(BJ)": 1.41, "r²SCAN-D4": 1.43, "B2GP-PLYP-D3(BJ)": 1.41}, "agreement": "They agree on its sign, and span 0.15 eV (10% of ωB97M-V's).", "of_which_eV": {"zero-point": 0.03, "spin–orbit": 0.05}}, "anion's_vertical_detachment_energy": {"eV": {"ωB97M-V": 1.62, "PBE0-D3(BJ)": 1.48, "r²SCAN-D4": 1.48, "B2GP-PLYP-D3(BJ)": 1.45}, "agreement": "They agree on its sign, and span 0.17 eV (10% of ωB97M-V's).", "of_which_eV": {"spin–orbit": 0.05}}, "the_ion's_relaxation_from_the_neutral's_structure_in_ωB97M-V_eV": -0.04, "the_extra_electron's_orbital_in_the_relaxed_anion_in_ωB97M-V": {"percent_on": {"Ta 5d": 65, "Ta 6s": 33}, "rms_radius_Å": 1.8, "note": "One of the two states is a broken-symmetry singlet, which can make this orbital too local.", "without_that_electron_it_is_a": "doublet"}}, "breaking": {"a_threshold_is": "The least energy that an electron has to bring, for two parts at rest in their lowest forms. An ion can appear later than that, since no barrier or rate of breaking is calculated, and attachment happens only at the molecule's resonances, which aren't calculated either. A negative threshold means that the step gives out energy. To break a bond into neutrals or an ion pair, an electron usually has to excite the molecule first, which can take several eV more than the energy given. Only the breaks that are listed were calculated, and another, such as one within a ligand or the loss of H2 or HX, may need less.", "breaks": [{"parts": [{"species": "TaBr2", "name": "tantalum dibromide", "spins": {"TaBr2": "quartet", "TaBr2⁺": "triplet", "TaBr2⁻": "triplet"}, "in_ωB97M-V_eV": {"adiabatic ionisation energy": 7.58, "adiabatic electron affinity": 1.89}}, {"species": "NtBu", "name": "tert-butylnitrene", "spins": {"NtBu": "triplet", "NtBu⁺": "doublet", "NtBu⁻": "doublet"}, "in_ωB97M-V_eV": {"adiabatic ionisation energy, to NtBu⁺ (rearranged)": 6.0, "adiabatic electron affinity": 0.28}, "notes": ["NtBu⁺ has 1 stretched or broken C–C bond (2.60 Å) and 1 new C–N contact at a bonding distance (1.42 Å)."]}], "thresholds": [{"bond dissociation energy at 0 K": "Ta(NtBu)Br2 → TaBr2 + NtBu", "eV": {"ωB97M-V": 6.17, "PBE0-D3(BJ)": 6.07, "r²SCAN-D4": 6.12, "B2GP-PLYP-D3(BJ)": 6.56}, "agreement": "They agree on its sign, and span 0.49 eV (8% of ωB97M-V's).", "of_which_eV": {"zero-point": -0.11, "spin–orbit": 0.04}}, {"dissociative ionisation": "e⁻ + Ta(NtBu)Br2 → TaBr2⁺ + NtBu + 2 e⁻", "eV": {"ωB97M-V": 13.75, "PBE0-D3(BJ)": 13.65, "r²SCAN-D4": 13.64, "B2GP-PLYP-D3(BJ)": 14.06}, "agreement": "They agree on its sign, and span 0.42 eV (3% of ωB97M-V's).", "of_which_eV": {"zero-point": -0.1, "spin–orbit": -0.08}, "dissociation_energy_of_Ta(NtBu)Br2⁺_into_these_in_ωB97M-V_eV": 6.12}, {"dissociative ionisation": "e⁻ + Ta(NtBu)Br2 → TaBr2 + NtBu⁺ (rearranged) + 2 e⁻", "eV": {"ωB97M-V": 12.17, "PBE0-D3(BJ)": 11.99, "r²SCAN-D4": 12.02, "B2GP-PLYP-D3(BJ)": 12.57}, "agreement": "They agree on its sign, and span 0.58 eV (5% of ωB97M-V's).", "of_which_eV": {"zero-point": -0.11, "spin–orbit": 0.04}, "dissociation_energy_of_Ta(NtBu)Br2⁺_into_these_in_ωB97M-V_eV": 4.54}, {"dissociative attachment": "e⁻ + Ta(NtBu)Br2 → TaBr2⁻ + NtBu", "eV": {"ωB97M-V": 4.28, "PBE0-D3(BJ)": 4.55, "r²SCAN-D4": 4.73, "B2GP-PLYP-D3(BJ)": 4.84}, "agreement": "They agree on its sign, and span 0.56 eV (13% of ωB97M-V's).", "of_which_eV": {"zero-point": -0.11, "spin–orbit": -0.18}, "dissociation_energy_of_Ta(NtBu)Br2⁻_into_these_in_ωB97M-V_eV": 5.84}, {"dissociative attachment": "e⁻ + Ta(NtBu)Br2 → TaBr2 + NtBu⁻", "eV": {"ωB97M-V": 5.89, "PBE0-D3(BJ)": 5.86, "r²SCAN-D4": 5.83, "B2GP-PLYP-D3(BJ)": 6.32}, "agreement": "They agree on its sign, and span 0.49 eV (8% of ωB97M-V's).", "of_which_eV": {"zero-point": -0.19, "spin–orbit": 0.04}, "dissociation_energy_of_Ta(NtBu)Br2⁻_into_these_in_ωB97M-V_eV": 7.45}, {"ion pair": "e⁻ + Ta(NtBu)Br2 → TaBr2⁻ + NtBu⁺ (rearranged) + e⁻", "eV": {"ωB97M-V": 10.28, "PBE0-D3(BJ)": 10.47, "r²SCAN-D4": 10.63, "B2GP-PLYP-D3(BJ)": 10.84}, "agreement": "They agree on its sign, and span 0.56 eV (5% of ωB97M-V's).", "of_which_eV": {"zero-point": -0.11, "spin–orbit": -0.18}}]}, {"parts": [{"species": "Ta(NtBu)Br", "name": "bromo(tert-butylimido)tantalum", "spins": {"Ta(NtBu)Br": "singlet", "Ta(NtBu)Br⁺": "doublet", "Ta(NtBu)Br⁻": "doublet"}, "in_ωB97M-V_eV": {"adiabatic ionisation energy": 6.93, "adiabatic electron affinity": 1.83}}, {"species": "Br", "name": "bromine atom", "spins": {"Br": "doublet", "Br⁺": "triplet", "Br⁻": "singlet"}, "in_ωB97M-V_eV": {"adiabatic ionisation energy": 11.71, "adiabatic electron affinity": 3.23}}], "thresholds": [{"bond dissociation energy at 0 K": "Ta(NtBu)Br2 → Ta(NtBu)Br + Br", "eV": {"ωB97M-V": 4.55, "PBE0-D3(BJ)": 4.68, "r²SCAN-D4": 4.79, "B2GP-PLYP-D3(BJ)": 4.75}, "agreement": "They agree on its sign, and span 0.24 eV (5% of ωB97M-V's).", "of_which_eV": {"zero-point": -0.03, "spin–orbit": -0.17}}, {"dissociative ionisation": "e⁻ + Ta(NtBu)Br2 → Ta(NtBu)Br⁺ + Br + 2 e⁻", "eV": {"ωB97M-V": 11.48, "PBE0-D3(BJ)": 11.43, "r²SCAN-D4": 11.53, "B2GP-PLYP-D3(BJ)": 11.44}, "agreement": "They agree on its sign, and span 0.10 eV (1% of ωB97M-V's).", "of_which_eV": {"zero-point": -0.01, "spin–orbit": -0.15}, "dissociation_energy_of_Ta(NtBu)Br2⁺_into_these_in_ωB97M-V_eV": 3.85}, {"dissociative ionisation": "e⁻ + Ta(NtBu)Br2 → Ta(NtBu)Br + Br⁺ + 2 e⁻", "eV": {"ωB97M-V": 16.26, "PBE0-D3(BJ)": 16.43, "r²SCAN-D4": 16.6, "B2GP-PLYP-D3(BJ)": 16.42}, "agreement": "They agree on its sign, and span 0.34 eV (2% of ωB97M-V's).", "of_which_eV": {"zero-point": -0.03, "spin–orbit": -0.22}, "dissociation_energy_of_Ta(NtBu)Br2⁺_into_these_in_ωB97M-V_eV": 8.63}, {"dissociative attachment": "e⁻ + Ta(NtBu)Br2 → Ta(NtBu)Br⁻ + Br", "eV": {"ωB97M-V": 2.72, "PBE0-D3(BJ)": 3.06, "r²SCAN-D4": 3.17, "B2GP-PLYP-D3(BJ)": 3.01}, "agreement": "They agree on its sign, and span 0.45 eV (17% of ωB97M-V's).", "of_which_eV": {"zero-point": -0.06, "spin–orbit": -0.33}, "dissociation_energy_of_Ta(NtBu)Br2⁻_into_these_in_ωB97M-V_eV": 4.27}, {"dissociative attachment": "e⁻ + Ta(NtBu)Br2 → Ta(NtBu)Br + Br⁻", "eV": {"ωB97M-V": 1.31, "PBE0-D3(BJ)": 1.42, "r²SCAN-D4": 1.46, "B2GP-PLYP-D3(BJ)": 1.52}, "agreement": "They agree on its sign, and span 0.21 eV (16% of ωB97M-V's).", "of_which_eV": {"zero-point": -0.03, "spin–orbit": -0.01}, "dissociation_energy_of_Ta(NtBu)Br2⁻_into_these_in_ωB97M-V_eV": 2.87}, {"ion pair": "e⁻ + Ta(NtBu)Br2 → Ta(NtBu)Br⁺ + Br⁻ + e⁻", "eV": {"ωB97M-V": 8.25, "PBE0-D3(BJ)": 8.17, "r²SCAN-D4": 8.2, "B2GP-PLYP-D3(BJ)": 8.21}, "agreement": "They agree on its sign, and span 0.08 eV (1% of ωB97M-V's).", "of_which_eV": {"zero-point": -0.01, "spin–orbit": 0.01}}]}], "notes": ["In ωB97M-V the lowest dissociative ionisation here is e⁻ + Ta(NtBu)Br2 → Ta(NtBu)Br⁺ + Br + 2 e⁻, at 11.48 eV. It's the lowest in the other methods too.", "In ωB97M-V the lowest dissociative attachment here is e⁻ + Ta(NtBu)Br2 → Ta(NtBu)Br + Br⁻, at 1.31 eV. It's the lowest in the other methods too."]}, "structures": [{"species": "Ta(NtBu)Br2", "spin": "doublet", "⟨S²⟩_in_ωB97M-V": 0.75, "in_ωB97X-D3(BJ)": {"parts": [{"part": "Ta", "count": 1, "Hirshfeld_charge_e": 0.51, "Hirshfeld_spin": 0.99}, {"part": "NtBu", "count": 1, "distances_Å": {"Ta–N": 1.741}, "Hirshfeld_charge_e": -0.18, "Hirshfeld_spin": -0.01}, {"part": "Br", "count": 2, "distances_Å": {"Ta–Br": 2.452}, "Hirshfeld_charge_e": -0.16, "Hirshfeld_spin": 0.01}], "angles_degrees": {"Br–Ta–Br": [134], "Br–Ta–N": [113]}, "zero_point_energy_eV": 3.504, "atoms_Å": "Ta 0.000 0.000 0.000; C 0.295 3.927 -0.183; C -0.797 2.999 -0.731; C -2.150 3.317 -0.081; C -0.888 3.118 -2.258; N -0.437 1.637 -0.400; H 0.059 4.977 -0.416; H 0.377 3.821 0.909; H 1.270 3.680 -0.631; H -2.927 2.634 -0.456; H -2.454 4.351 -0.308; H -2.087 3.201 1.012; H 0.076 2.861 -2.722; H -1.655 2.433 -2.652; H -1.155 4.146 -2.550; Br -0.909 -0.748 2.151; Br 1.413 -1.061 -1.700"}}, {"species": "Ta(NtBu)Br2⁺", "spin": "singlet", "spins_relaxed": ["singlet", "triplet"], "starts_relaxed": {"by the learned potential": 30, "by DFT": 4}, "in_ωB97X-D3(BJ)": {"parts": [{"part": "Ta", "count": 1, "Hirshfeld_charge_e": 0.9}, {"part": "NtBu", "count": 1, "distances_Å": {"Ta–N": 1.714}, "Hirshfeld_charge_e": 0.04}, {"part": "Br", "count": 2, "distances_Å": {"Ta–Br": 2.377}, "Hirshfeld_charge_e": 0.03}], "angles_degrees": {"Br–Ta–Br": [110], "Br–Ta–N": [105]}, "zero_point_energy_eV": 3.522, "atoms_Å": "Ta 0.000 0.000 0.000; C 1.876 3.267 0.770; C 0.582 3.110 -0.035; C -0.563 3.927 0.576; C 0.791 3.452 -1.514; N 0.192 1.703 0.037; H 2.200 4.318 0.742; H 1.724 2.980 1.822; H 2.681 2.648 0.346; H -1.498 3.782 0.012; H -0.305 4.995 0.540; H -0.729 3.650 1.628; H 1.588 2.833 -1.953; H -0.135 3.301 -2.089; H 1.086 4.508 -1.607; Br 1.852 -0.850 1.224; Br 0.209 -0.589 -2.293"}}, {"species": "Ta(NtBu)Br2⁻", "spin": "singlet", "⟨S²⟩_in_ωB97M-V": 0.21, "spins_relaxed": ["singlet", "triplet"], "electronic_energies_of_other_low_spins_over_this_one_eV": {"triplet": {"ωB97M-V": 0.14, "PBE0-D3(BJ)": 0.03, "r²SCAN-D4": 0.08, "B2GP-PLYP-D3(BJ)": 0.18}}, "starts_relaxed": {"by the learned potential": 52, "by DFT": 5}, "in_ωB97X-D3(BJ)": {"parts": [{"part": "Ta", "count": 1, "Hirshfeld_charge_e": 0.09, "Hirshfeld_spin": 0.0}, {"part": "NtBu", "count": 1, "distances_Å": {"Ta–N": 1.765}, "Hirshfeld_charge_e": -0.45, "Hirshfeld_spin": 0.0}, {"part": "Br", "count": 2, "distances_Å": {"Ta–Br": 2.508}, "Hirshfeld_charge_e": -0.32, "Hirshfeld_spin": 0.0}], "angles_degrees": {"Br–Ta–Br": [133], "Br–Ta–N": [113, 114]}, "zero_point_energy_eV": 3.474, "atoms_Å": "Ta 0.000 0.000 0.000; C 0.244 3.973 -0.137; C -0.801 3.009 -0.724; C -2.186 3.323 -0.131; C -0.844 3.161 -2.254; N -0.441 1.663 -0.395; H 0.000 5.025 -0.371; H 0.292 3.852 0.957; H 1.240 3.737 -0.544; H -2.932 2.622 -0.536; H -2.500 4.356 -0.363; H -2.162 3.194 0.963; H 0.141 2.916 -2.682; H -1.579 2.458 -2.678; H -1.118 4.189 -2.552; Br -0.589 -0.664 2.345; Br 1.095 -1.215 -1.900"}}], "notes_on_the_results": {"doubts": ["The spin–orbit shift, which is only rough for a transition metal's ions, is 0.33 eV for e⁻ + Ta(NtBu)Br2 → Ta(NtBu)Br⁻ + Br.", "The triplet of Ta(NtBu)Br2⁻ lies too close to its singlet to be sure of its spin.", "In ωB97M-V, Ta(NtBu)Br2⁻ is a mixture of spins (⟨S²⟩ is 0.21, against 0.00 for a pure singlet), and no energy is corrected for that.", "The doublet of TaBr2 lies too close to its quartet to be sure of its spin.", "The methods disagree on the spin of TaBr2⁻: the singlet is lower in r²SCAN-D4, by up to 0.07 eV. The relaxed TaBr2⁻ is taken as the triplet in every method.", "The triplet of Ta(NtBu)Br lies too close to its singlet to be sure of its spin.", "In ωB97M-V, Ta(NtBu)Br is a mixture of spins (⟨S²⟩ is 0.59, against 0.00 for a pure singlet), and no energy is corrected for that."]}, "run_times": ["ωB97X-D3(BJ) relaxations of a neutral species, with its vibrations, and its single points in four functionals and with spin–orbit coupling, and its ions at that structure, its Hartree–Fock orbitals and its dipole in small fields, in PySCF (17 atoms): 2,032 s on 16 vCPUs (AMD EPYC).", "search over the ions' shapes, conformers and spins, with the learned potential OrbMol-v2, 4 runs (3 to 17 atoms): 29 to 147 s each on 4 vCPUs (AMD EPYC).", "ωB97X-D3(BJ) relaxations of a cation, with its vibrations, and its single points in four functionals and with spin–orbit coupling, in PySCF (17 atoms): 844 s on 16 vCPUs (AMD EPYC).", "ωB97X-D3(BJ) relaxations of an anion, with its vibrations, and its single points in four functionals and with spin–orbit coupling, in PySCF (17 atoms): 3,121 s on 16 vCPUs (Intel Xeon).", "ωB97X-D3(BJ) relaxations of a neutral species, with its vibrations, and its single points in four functionals and with spin–orbit coupling, and its ions at that structure, its Hartree–Fock orbitals and its dipole in small fields, in PySCF, 3 runs (1 to 14 atoms): 18 to 951 s each on 4 vCPUs (AMD EPYC).", "ωB97X-D3(BJ) relaxations of a cation, with its vibrations, and its single points in four functionals and with spin–orbit coupling, in PySCF, 3 runs (1 to 14 atoms): 17 to 1,258 s each on 4 vCPUs (AMD EPYC).", "ωB97X-D3(BJ) relaxations of an anion, with its vibrations, and its single points in four functionals and with spin–orbit coupling, in PySCF, 3 runs (1 to 14 atoms): 22 to 1,703 s each on 4 vCPUs (AMD EPYC).", "search over shapes, conformers and spins, with the learned potential OrbMol-v2, 2 runs (14 to 16 atoms): 24 to 69 s each on 4 vCPUs (AMD EPYC).", "ωB97X-D3(BJ) relaxations of a neutral species, with its vibrations, and its single points in four functionals and with spin–orbit coupling, and its ions at that structure, its Hartree–Fock orbitals and its dipole in small fields, in PySCF (16 atoms): 3,245 s on 8 vCPUs (AMD EPYC).", "ωB97X-D3(BJ) relaxations of a cation, with its vibrations, and its single points in four functionals and with spin–orbit coupling, in PySCF (16 atoms): 1,485 s on 8 vCPUs (AMD EPYC).", "ωB97X-D3(BJ) relaxations of an anion, with its vibrations, and its single points in four functionals and with spin–orbit coupling, in PySCF (16 atoms): 2,406 s on 8 vCPUs (Intel Xeon).", "a repeat of two charges' ωB97M-V single points, for the orbital between them, in PySCF (17 atoms): 111 s on 16 vCPUs (AMD EPYC)."]}